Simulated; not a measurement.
{"formula": "Ca2ZnP2", "space_group": "Cmc2_1", "property": "lattice thermal conductivity", "of": {"temperature_K": 300}, "method": {"name": "the phonons' Boltzmann equation with three-phonon, four-phonon and isotope scattering, and wave-like tunnelling between branches, on forces from r²SCAN", "program": "The DFT code, phono3py 4.13 and FourPhonon 1.3, with our own scripts for the force constants", "known_error": "In our test of r²SCAN near 300 K on 44 crystals that are bonded in three dimensions, it lay typically 13% above single crystals' measured values and 50% above polycrystals', and one in ten was off by a factor of 2."}, "notes": ["The crystal is taken as perfectly ordered, and any mixing of its elements on one kind of site, as in a solid solution, would usually lower the conductivity, and greatly if their masses differ widely.", "The conductivity is a mean over directions, for the perfect lattice as it is at 0 K, whether or not that survives to this temperature.", "The force constants were fitted to the forces in 142 randomly displaced supercells, with Born charges found by perturbation theory with r²SCAN.", "The strongest bonds set the cubic forces' share, which says little of a loosely held atom.", "The carriers' medians are weighted by the heat that each mode carries, and that of the free path needn't be the product of the other two. These medians follow whichever modes still carry the heat, so more scattering can raise them.", "The carriers' speed along a direction is only its part that way, and the figures that name no direction are of the mean.", "Branches are counted from the lowest at each wavevector.", "The phonons' mesh has 810 wavevectors, and a listed mode's share of the heat is that of all its equivalent wavevectors together. The modes nearest Γ also stand for the longer waves that the mesh misses, so their shares, and those of the lowest frequencies, depend on the mesh.", "Tunnelling between branches is in the conductivity, and is left out of the shares of the heat and of the medians.", "An element's sites are numbered in the order in which the structure lists them.", "Wavevectors q are in the reciprocal axes of the conventional cell. After ≡ comes the shortest equivalent one.", "The remaining notes are on the crystal's structure and ground state.", "The gap in r²SCAN is typically 20 to 30% too narrow, by our tests."], "structure": {"cell": {"a": 4.064, "b": 15.467, "c": 6.993}, "sites": [["Ca", "4a", 0, 0.0326, 0], ["Ca", "4a", 0, 0.2041, 0.333], ["Zn", "4a", 0, 0.4054, 0.1513], ["P", "4a", 0, 0.1695, 0.7367], ["P", "4a", 0, 0.4379, 0.7944]], "relaxed_in": "r²SCAN", "starting_structure": "a calculated one, made by putting other elements into a structure from the Materials Project or the Crystallography Open Database and relaxing it with the learned potential PET-OMat"}, "values": {"conductivity_W_per_m_K": 2.9, "conductivity_by_axis_W_per_m_K": {"a": 4.1, "b": 1.9, "c": 2.8}, "isotopically_pure_conductivity_W_per_m_K": 3.0, "conductivity_in_100_nm_grains_W_per_m_K": 2.1, "conductivity_by_axis_within_one_100_nm_grain_W_per_m_K": {"a": 3.0, "b": 1.3, "c": 2.0}, "frequency_below_which_heat_is_carried_in_100_nm_grains_cm-1": {"50%": 70, "90%": 200}, "percent_of_heat_by_the_lowest_three_branches_in_100_nm_grains": 67, "lattice_thermal_diffusivity_mm2_per_s": 1.7, "isochoric_heat_capacity_MJ_per_m3_K": 1.74, "heat_carriers": {"median_free_path_nm": 32, "median_speed_km_per_s": 3.1, "median_lifetime_ps": 8.2, "percent_of_heat_capacity_that_carries_half_the_heat": 0.69}, "heat_carriers_along_the_best_direction": {"median_speed_km_per_s": 2.5, "median_lifetime_ps": 7.3, "percent_of_heat_capacity_that_carries_half_the_heat": 0.52}, "heat_carriers_along_the_worst_direction": {"median_speed_km_per_s": 2.5, "median_lifetime_ps": 12, "percent_of_heat_capacity_that_carries_half_the_heat": 0.18}, "frequency_below_which_heat_is_carried_cm-1": {"50%": 55, "90%": 178}, "percent_of_heat_by_frequency_cm-1": {"0 to 25": 9, "25 to 50": 37, "50 to 75": 19, "75 to 100": 12, "100 to 125": 5, "125 to 150": 3, "150 to 175": 4, "175 to 200": 3, "200 to 225": 2, "over 225": 5}, "percent_of_heat_by_branch": {"1": 23, "2": 26, "3": 28, "4": 2, "5": 2, "6": 2, "7 to 30": 18}, "modes_that_carry_the_most_heat": [{"branch": 3, "at": "q = (1/15, 0, 0)", "equivalent_wavevectors": 2, "frequency_cm-1": 36, "speed_km_per_s": 6.4, "lifetime_ps": 35, "percent_of_heat": 4.0}, {"branch": 3, "at": "q = (1/15, 0, 1/9)", "equivalent_wavevectors": 4, "frequency_cm-1": 47, "speed_km_per_s": 6.0, "lifetime_ps": 19, "percent_of_heat": 3.4}, {"branch": 3, "at": "q = (0, 0, 1/9)", "equivalent_wavevectors": 2, "frequency_cm-1": 27, "speed_km_per_s": 4.9, "lifetime_ps": 46, "percent_of_heat": 2.9}, {"branch": 3, "at": "q = (0, 1/3, 1/9)", "equivalent_wavevectors": 4, "frequency_cm-1": 49, "speed_km_per_s": 5.1, "lifetime_ps": 14, "percent_of_heat": 2.2}, {"branch": 2, "at": "q = (0, 0, 1/9)", "equivalent_wavevectors": 2, "frequency_cm-1": 20, "speed_km_per_s": 3.8, "lifetime_ps": 53, "percent_of_heat": 2.0}, {"branch": 2, "at": "q = (1/15, 1/3, 1/9)", "equivalent_wavevectors": 8, "frequency_cm-1": 37, "speed_km_per_s": 3.4, "lifetime_ps": 18, "percent_of_heat": 2.0}, {"branch": 3, "at": "q = (1/15, 1/3, 1/9)", "equivalent_wavevectors": 8, "frequency_cm-1": 61, "speed_km_per_s": 5.4, "lifetime_ps": 6.7, "percent_of_heat": 2.0}, {"branch": 2, "at": "q = (1/15, 0, 0)", "equivalent_wavevectors": 2, "frequency_cm-1": 21, "speed_km_per_s": 3.8, "lifetime_ps": 50, "percent_of_heat": 2.0}], "heat_capacity_weighted_anharmonic_linewidth_percent_of_frequency": 2.0, "cubic_forces_at_classical_thermal_displacements_percent_of_harmonic": 18, "four_phonon_percent_of_heat_carrying_phonons_scattering": 6, "tunnelling_percent_of_conductivity": 7}, "ground_state": {"method": "r²SCAN", "program": "dft", "energy_above_hull_meV_per_atom": 0, "magnetic_order": "none"}, "notes_on_the_results": {"notes": ["The conductivity would be 7% higher without four-phonon scattering, and 1% lower in the relaxation-time approximation.", "Our own correction for the longest sound waves, which phono3py's mesh samples poorly, gives 13% of the conductivity.", "The grains' walls are taken to scatter every phonon. The conductivity in grains includes 0.20 W/(m K) of tunnelling, which was calculated again with the walls' scattering added to the modes' widths. The values by axis within one grain include tunnelling.", "Tunnelling isn't calculated again for the mean values without four-phonon scattering and with one isotope of each element, but is held at 0.20 W/(m K).", "By the fitted force constants, the lowest optical mode at Γ is 98 cm⁻¹, moving the atoms mostly along c, with 80% of its kinetic energy on Zn and 12% on Ca; and the lowest mode of the waves that double the cell, at the zone-boundary point q = (1, 0, 0) ≡ (0, 1, 0), is 55 cm⁻¹, moving the atoms mostly along c, with 49% of its kinetic energy on Zn, 26% on Ca (21% on Ca1) and 24% on P (16% on P2). A mode can be low because its atoms are heavy, so these shares needn't show which atom is held most loosely.", "A separate calculation of its harmonic spectrum, by frozen waves, found no imaginary mode at its own wavevectors."]}, "run_times": {"this_property": ["Drawing of randomly displaced supercells: 2 s on 4 vCPUs (AMD EPYC).", "r²SCAN single point, 94 runs: from 6 s (40 atoms, 2×2×2 k-mesh) to 28 s (50 atoms, 3×3×3 k-mesh) on 16 vCPUs (AMD EPYC), summing to 16 min.", "r²SCAN single point, 52 runs: from 10 s (30 atoms, 8 k-points) to 21 s (50 atoms, 4 k-points) on 4 vCPUs (AMD EPYC), summing to 13 min.", "r²SCAN DFPT permittivity and Born charges with their ground state (10 atoms, 80 k-points, further k-points of its own for the field's response): 36 s on 16 vCPUs (AMD EPYC).", "phono3py and FourPhonon, phonon Boltzmann transport with three-phonon scattering and randomly sampled four-phonon processes, after a fit of force constants to given forces (10 atoms, 810 three-phonon q-points): 3.2 min on 16 vCPUs (AMD EPYC).", "Together these used 6.1 vCPU-hours."]}}